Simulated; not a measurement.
{"formula": "Cs2NaSbS4", "space_group": "Fddd", "property": "orbital make-up of the electronic states", "method": {"name": "r²SCAN+rVV10, with Löwdin's projections of the states", "program": "our DFT code", "known_error": "In our tests on 61 crystals, our DFT code and VASP agreed within 0.05 eV on a centre and 1 point on a share nine times in ten, but another choice of orbitals often changes a share by 10 to 60% of itself, and typically moves a centre by 0.1 eV, or by 0.3 for an early metal's d and 0.7 for a metal's p."}, "notes": ["Our DFT code projects the states on free atoms' orbitals, made orthogonal by Löwdin's method, and our own script averages over energy, so counts and shares are approximate.", "A shell's centre is the mean energy of the middle 80% of its filled states, over all its element's atoms, and its marks are the means around their 10% and 90% points. Its count includes its share of the bonds, so a formally empty shell has one too.", "Energies are from the valence-band top, and states are counted down to −17 eV. A shell may have gaps between its marks, so its centre is a mean and needn't be a level. Weight in a distant band can pull a mark far out, and the centre too.", "The shares of the highest filled and the lowest empty state are means over any states that are degenerate with them. Those within 0.3 eV can differ, since a flatter band nearby can outweigh that state.", "The rest of the states lies in shells that aren't named, such as most elements' outer s, or in no orbital, as between the atoms. At the lowest empty state it is so large that the named shells are a poor description. Most metals' empty p shells aren't projected on, so their neighbours' counts and shares take in part of that weight.", "The empty d shell of Cs isn't projected on, so the other atoms' shares take in part of that weight.", "These states are calculated without spin–orbit coupling, which would split Cs 5p and Sb 5p.", "The remaining notes are on the crystal's structure and ground state.", "The gap in r²SCAN+rVV10 is typically 20 to 30% too narrow, by our tests."], "structure": {"origin_choice": 2, "cell": {"a": 6.418, "b": 13.749, "c": 24.797}, "sites": [["Cs", "16g", 0.125, 0.125, 0.3026], ["Na", "8a", 0.125, 0.125, 0.125], ["Sb", "8b", 0.125, 0.125, 0.625], ["S", "32h", 0.0848, 0.2734, 0.8219]], "relaxed_in": "r²SCAN+rVV10", "starting_structure": "a calculated one from the Alexandria database"}, "values": {"filled_shells": {"Cs 5p": {"electrons_per_atom": 6.0, "centre_eV": -7.71, "lower_mark_eV": -7.9, "upper_mark_eV": -7.6}, "Sb 5s": {"electrons_per_atom": 1.3, "centre_eV": -10.19, "lower_mark_eV": -13.4, "upper_mark_eV": -6.9}, "Sb 5p": {"electrons_per_atom": 2.6, "centre_eV": null, "lower_mark_eV": null, "upper_mark_eV": -3.1}, "S 3p": {"electrons_per_atom": 4.9, "centre_eV": -1.21, "lower_mark_eV": -3.8, "upper_mark_eV": -0.2}}, "shares_within_0.3_eV_of_the_valence_band_top_percent": {"S 3p": 97, "the rest": 3}, "shares_within_0.3_eV_of_the_conduction_band_bottom_percent": {"S 3p": 55, "Sb 5s": 24, "the rest": 20}, "shares_of_the_highest_filled_state_percent": {"S 3p": 98, "the rest": 2}, "shares_of_the_lowest_empty_state_percent": {"S 3p": 41, "Sb 5s": 17, "the rest": 42}}, "ground_state": {"method": "r²SCAN+rVV10", "program": "our DFT code", "energy_above_hull_meV_per_atom": 80, "magnetic_order": "none"}, "notes_on_the_results": {"notes": ["Part of Sb 5p lies far down, among the s bands, which pull its lower mark down to −11.5 eV, and can pull its centre too, which comes out at −5.46 eV, so neither is given as a value.", "The highest energy at which Cs 5p holds most of the states is −7.52 eV, and the next band begins 0.35 eV above that."]}, "run_times": {"this_property": ["Our DFT code, r²SCAN+rVV10 single point with density of states (16 atoms, 5×5×5 k-mesh, 10×10×10 k-mesh for the density of states): 2.0 min on 16 vCPUs (Intel Xeon)."]}}